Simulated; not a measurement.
{"material": "amorphous Ge₀.₈Sc₀.₂O₁.₉ on GaN", "family": "amorphous insulators on GaN and silicon carbide", "design": {"channel": "GaN", "host": "Ge", "guest": "Sc", "share": 0.2, "nitrogen": 0}, "what": "one periodic stack of amorphous Ge₀.₈Sc₀.₂O₁.₉ and GaN(0001), with two interfaces", "formula": "Ga120Sc8Ge32H18N120O85", "method": "Quenched from the melt with the learned potential PET-MAD, and partly relaxed in r²SCAN with the channel's inner planes held. The barriers use this stack's line-up, HSE06 edges for the channel, and dielectric-dependent PBE0 edges for the vibrating glass. The channel is two mirrored halves, whose backs are capped with hydrogen and face each other across a gap.", "check_against_measurements": {"summary": "Barriers for holes were compared with 18 photoemission values from three groups, mostly of simple oxides on GaN. A change of insulator within one group's values was 0.63 eV off, against 1.03 eV for predicting no change, but among the metal oxides alone it was hardly better than predicting no change. Barriers for electrons failed the same check (1.6 eV off, no better than no change), and oxynitrides, the interface's own dipole and the other properties are unchecked.", "properties": {"barrier for holes": {"bar": "missed, with an error in a change of 0.63 eV, where 0.5 was allowed and predicting no change gives 1.03", "least_change_taken_as_resolved": "0.65 eV"}}, "failed": {"barrier for electrons": "an error in a change of 1.63 eV, against a bar of 0.50 and 1.60 for predicting no change"}}, "known_limit": "Against 12 measured cases on GaN and SiC, ten of this method's conduction edges were within about 0.8 eV, as often high as low. MgO's was about 3 eV too low, and that of an oxide of Al and Ti 1.5 eV too high. So a change in the barrier for electrons between insulators was no better than predicting none.", "caveats": ["By our own rule, a cell is partly crystallised if its cations' strongest Bragg peak is over half a perfect crystal's. Glassy ones have 0.15 to 0.4 of it, and some lie between.", "The hybrid's gaps of these glasses can miss those of real films by about 2 eV either way. Silica's is 9.9 eV against a measured 8.9 (Afanas'ev and Stesmans, 2000), and MgO's barriers on GaN are 2.3 eV for holes and 0.1 for electrons, against a measured 1.2 and 2.8 (Supardan and colleagues, 2019)."], "quench_ps": 13.8, "partly_crystallised": false, "strongest_bragg_peak_of_the_cations": 0.234, "barriers_ev": {"electrons": 1.466, "holes": 1.66}, "r2scan_gap_at_one_k_point_ev": 2.263, "largest_force_left_ev_angstrom": 0.574, "structure_from_learned_potential": {"lattice_angstrom": [[9.567, 5.524, 0.0], [-9.567, 5.524, 0.0], [0.0, 0.0, 47.853]], "sites_fractional": [["Ga", 0.9968, 0.4959, 0.5857], ["Ga", 0.1608, 0.8284, 0.5851], ["Ga", 0.0038, 0.9949, 0.5871], ["Ga", 0.1578, 0.3244, 0.5884], ["Ga", 0.3334, 0.6663, 0.5847], ["Ga", 0.3299, 0.1674, 0.5889], ["Ga", 0.4947, 0.4963, 0.586], ["Ga", 0.6635, 0.8311, 0.5854], ["Ga", 0.497, 0.0007, 0.5862], ["Ga", 0.6644, 0.3368, 0.5833], ["Ga", 0.8285, 0.6653, 0.5859], ["Ga", 0.8268, 0.1645, 0.5884], ["N", 0.1642, 0.6644, 0.5719], ["N", 0.3283, 0.9988, 0.5743], ["N", 0.1643, 0.1633, 0.573], ["N", 0.325, 0.4935, 0.5737], ["N", 0.5, 0.8357, 0.5724], ["N", 0.4936, 0.3305, 0.5724], ["N", 0.6615, 0.6647, 0.5719], ["N", 0.8353, 0.9993, 0.5753], ["N", 0.6638, 0.1662, 0.5721], ["N", 0.8344, 0.5029, 0.5723], ["N", 0.996, 0.8287, 0.5722], ["N", 0.9937, 0.3268, 0.5737], ["Ga", 0.1661, 0.6664, 0.5317], ["Ga", 0.3329, 0.0007, 0.5328], ["Ga", 0.1669, 0.1665, 0.5326], ["Ga", 0.3317, 0.4982, 0.5326], ["Ga", 0.5002, 0.834, 0.5319], ["Ga", 0.4982, 0.3325, 0.532], ["Ga", 0.666, 0.6662, 0.5318], ["Ga", 0.8344, 0.0007, 0.5331], ["Ga", 0.6668, 0.1663, 0.5319], ["Ga", 0.8342, 0.5011, 0.5318], ["Ga", 0.9993, 0.8329, 0.5318], ["Ga", 0.9993, 0.3319, 0.5328], ["N", 0.0, 0.5, 0.5187], ["N", 0.1667, 0.8333, 0.5187], ["N", 0.0, 0.0, 0.5187], ["N", 0.1667, 0.3333, 0.5187], ["N", 0.3333, 0.6667, 0.5187], ["N", 0.3333, 0.1667, 0.5187], ["N", 0.5, 0.5, 0.5187], ["N", 0.6667, 0.8333, 0.5187], ["N", 0.5, 0.0, 0.5187], ["N", 0.6667, 0.3333, 0.5187], ["N", 0.8333, 0.6667, 0.5187], ["N", 0.8333, 0.1667, 0.5187], ["Ga", 0.0, 0.5, 0.4778], ["Ga", 0.1667, 0.8333, 0.4778], ["Ga", 0.0, 0.0, 0.4778], ["Ga", 0.1667, 0.3333, 0.4778], ["Ga", 0.3333, 0.6667, 0.4778], ["Ga", 0.3333, 0.1667, 0.4778], ["Ga", 0.5, 0.5, 0.4778], ["Ga", 0.6667, 0.8333, 0.4778], ["Ga", 0.5, 0.0, 0.4778], ["Ga", 0.6667, 0.3333, 0.4778], ["Ga", 0.8333, 0.6667, 0.4778], ["Ga", 0.8333, 0.1667, 0.4778], ["N", 0.1667, 0.6667, 0.4644], ["N", 0.3333, 1.0, 0.4644], ["N", 0.1667, 0.1667, 0.4644], ["N", 0.3333, 0.5, 0.4644], ["N", 0.5, 0.8333, 0.4644], ["N", 0.5, 0.3333, 0.4644], ["N", 0.6667, 0.6667, 0.4644], ["N", 0.8333, 1.0, 0.4644], ["N", 0.6667, 0.1667, 0.4644], ["N", 0.8333, 0.5, 0.4644], ["N", 0.0, 0.8333, 0.4644], ["N", 1.0, 0.3333, 0.4644], ["Ga", 0.1667, 0.6667, 0.4235], ["Ga", 0.3333, 1.0, 0.4235], ["Ga", 0.1667, 0.1667, 0.4235], ["Ga", 0.3333, 0.5, 0.4235], ["Ga", 0.5, 0.8333, 0.4235], ["Ga", 0.5, 0.3333, 0.4235], ["Ga", 0.6667, 0.6667, 0.4235], ["Ga", 0.8333, 1.0, 0.4235], ["Ga", 0.6667, 0.1667, 0.4235], ["Ga", 0.8333, 0.5, 0.4235], ["Ga", 0.0, 0.8333, 0.4235], ["Ga", 1.0, 0.3333, 0.4235], ["N", 0.0, 0.5, 0.4101], ["N", 0.1667, 0.8333, 0.4101], ["N", 0.0, 0.0, 0.4101], ["N", 0.1667, 0.3333, 0.4101], ["N", 0.3333, 0.6667, 0.4101], ["N", 0.3333, 0.1667, 0.4101], ["N", 0.5, 0.5, 0.4101], ["N", 0.6667, 0.8333, 0.4101], ["N", 0.5, 0.0, 0.4101], ["N", 0.6667, 0.3333, 0.4101], ["N", 0.8333, 0.6667, 0.4101], ["N", 0.8333, 0.1667, 0.4101], ["Ga", 0.0, 0.5, 0.3692], ["Ga", 0.1667, 0.8333, 0.3692], ["Ga", 0.0, 0.0, 0.3692], ["Ga", 0.1667, 0.3333, 0.3692], ["Ga", 0.3333, 0.6667, 0.3692], ["Ga", 0.3333, 0.1667, 0.3692], ["Ga", 0.5, 0.5, 0.3692], ["Ga", 0.6667, 0.8333, 0.3692], ["Ga", 0.5, 0.0, 0.3692], ["Ga", 0.6667, 0.3333, 0.3692], ["Ga", 0.8333, 0.6667, 0.3692], ["Ga", 0.8333, 0.1667, 0.3692], ["N", 0.1667, 0.6667, 0.3559], ["N", 0.3333, 1.0, 0.3559], ["N", 0.1667, 0.1667, 0.3559], ["N", 0.3333, 0.5, 0.3559], ["N", 0.5, 0.8333, 0.3559], ["N", 0.5, 0.3333, 0.3559], ["N", 0.6667, 0.6667, 0.3559], ["N", 0.8333, 1.0, 0.3559], ["N", 0.6667, 0.1667, 0.3559], ["N", 0.8333, 0.5, 0.3559], ["N", 0.0, 0.8333, 0.3559], ["N", 1.0, 0.3333, 0.3559], ["H", 0.3333, 1.0, 0.3345], ["H", 0.1667, 0.1667, 0.3345], ["H", 0.3333, 0.5, 0.3345], ["H", 0.5, 0.8333, 0.3345], ["H", 0.6667, 0.6667, 0.3345], ["H", 0.6667, 0.1667, 0.3345], ["H", 0.8333, 0.5, 0.3345], ["H", 0.0, 0.8333, 0.3345], ["H", 1.0, 0.3333, 0.3345], ["Ga", 0.0103, 0.5082, 0.9995], ["Ga", 0.176, 0.8327, 0.9987], ["Ga", 0.0141, 0.0025, 0.9975], ["Ga", 0.1761, 0.3429, 0.0004], ["Ga", 0.3447, 0.6692, 0.002], ["Ga", 0.3426, 0.1732, 0.9996], ["Ga", 0.5034, 0.5031, 0.0001], ["Ga", 0.6762, 0.836, 0.0011], ["Ga", 0.506, 0.0017, 0.0002], ["Ga", 0.673, 0.3367, 0.0068], ["Ga", 0.8377, 0.669, 0.9958], ["Ga", 0.846, 0.1715, 0.0007], ["N", 0.1782, 0.6717, 0.0139], ["N", 0.3405, 0.003, 0.0134], ["N", 0.1744, 0.1732, 0.0125], ["N", 0.3396, 0.5036, 0.0156], ["N", 0.5096, 0.8389, 0.0143], ["N", 0.5069, 0.3367, 0.014], ["N", 0.6724, 0.6672, 0.013], ["N", 0.8484, 0.0054, 0.0133], ["N", 0.6744, 0.1688, 0.0131], ["N", 0.8387, 0.5051, 0.013], ["N", 0.0064, 0.8312, 0.0114], ["N", 0.0052, 0.34, 0.0134], ["Ga", 0.1686, 0.6681, 0.0543], ["Ga", 0.3339, 0.9999, 0.0539], ["Ga", 0.1669, 0.1672, 0.0535], ["Ga", 0.3338, 0.5004, 0.0551], ["Ga", 0.5012, 0.8338, 0.0546], ["Ga", 0.4988, 0.3336, 0.0549], ["Ga", 0.6675, 0.6663, 0.0536], ["Ga", 0.8361, 0.0005, 0.0539], ["Ga", 0.6673, 0.1651, 0.0548], ["Ga", 0.8359, 0.5033, 0.0544], ["Ga", 0.0006, 0.8328, 0.0529], ["Ga", 0.001, 0.3347, 0.0541], ["N", 0.0, 0.5, 0.0676], ["N", 0.1667, 0.8333, 0.0676], ["N", 0.0, 0.0, 0.0676], ["N", 0.1667, 0.3333, 0.0676], ["N", 0.3333, 0.6667, 0.0676], ["N", 0.3333, 0.1667, 0.0676], ["N", 0.5, 0.5, 0.0676], ["N", 0.6667, 0.8333, 0.0676], ["N", 0.5, 0.0, 0.0676], ["N", 0.6667, 0.3333, 0.0676], ["N", 0.8333, 0.6667, 0.0676], ["N", 0.8333, 0.1667, 0.0676], ["Ga", 0.0, 0.5, 0.1085], ["Ga", 0.1667, 0.8333, 0.1085], ["Ga", 0.0, 0.0, 0.1085], ["Ga", 0.1667, 0.3333, 0.1085], ["Ga", 0.3333, 0.6667, 0.1085], ["Ga", 0.3333, 0.1667, 0.1085], ["Ga", 0.5, 0.5, 0.1085], ["Ga", 0.6667, 0.8333, 0.1085], ["Ga", 0.5, 0.0, 0.1085], ["Ga", 0.6667, 0.3333, 0.1085], ["Ga", 0.8333, 0.6667, 0.1085], ["Ga", 0.8333, 0.1667, 0.1085], ["N", 0.1667, 0.6667, 0.1219], ["N", 0.3333, 1.0, 0.1219], ["N", 0.1667, 0.1667, 0.1219], ["N", 0.3333, 0.5, 0.1219], ["N", 0.5, 0.8333, 0.1219], ["N", 0.5, 0.3333, 0.1219], ["N", 0.6667, 0.6667, 0.1219], ["N", 0.8333, 1.0, 0.1219], ["N", 0.6667, 0.1667, 0.1219], ["N", 0.8333, 0.5, 0.1219], ["N", 0.0, 0.8333, 0.1219], ["N", 1.0, 0.3333, 0.1219], ["Ga", 0.1667, 0.6667, 0.1628], ["Ga", 0.3333, 1.0, 0.1628], ["Ga", 0.1667, 0.1667, 0.1628], ["Ga", 0.3333, 0.5, 0.1628], ["Ga", 0.5, 0.8333, 0.1628], ["Ga", 0.5, 0.3333, 0.1628], ["Ga", 0.6667, 0.6667, 0.1628], ["Ga", 0.8333, 1.0, 0.1628], ["Ga", 0.6667, 0.1667, 0.1628], ["Ga", 0.8333, 0.5, 0.1628], ["Ga", 0.0, 0.8333, 0.1628], ["Ga", 1.0, 0.3333, 0.1628], ["N", 0.0, 0.5, 0.1762], ["N", 0.1667, 0.8333, 0.1762], ["N", 0.0, 0.0, 0.1762], ["N", 0.1667, 0.3333, 0.1762], ["N", 0.3333, 0.6667, 0.1762], ["N", 0.3333, 0.1667, 0.1762], ["N", 0.5, 0.5, 0.1762], ["N", 0.6667, 0.8333, 0.1762], ["N", 0.5, 0.0, 0.1762], ["N", 0.6667, 0.3333, 0.1762], ["N", 0.8333, 0.6667, 0.1762], ["N", 0.8333, 0.1667, 0.1762], ["Ga", 0.0, 0.5, 0.2171], ["Ga", 0.1667, 0.8333, 0.2171], ["Ga", 0.0, 0.0, 0.2171], ["Ga", 0.1667, 0.3333, 0.2171], ["Ga", 0.3333, 0.6667, 0.2171], ["Ga", 0.3333, 0.1667, 0.2171], ["Ga", 0.5, 0.5, 0.2171], ["Ga", 0.6667, 0.8333, 0.2171], ["Ga", 0.5, 0.0, 0.2171], ["Ga", 0.6667, 0.3333, 0.2171], ["Ga", 0.8333, 0.6667, 0.2171], ["Ga", 0.8333, 0.1667, 0.2171], ["N", 0.1667, 0.6667, 0.2305], ["N", 0.3333, 1.0, 0.2305], ["N", 0.1667, 0.1667, 0.2305], ["N", 0.3333, 0.5, 0.2305], ["N", 0.5, 0.8333, 0.2305], ["N", 0.5, 0.3333, 0.2305], ["N", 0.6667, 0.6667, 0.2305], ["N", 0.8333, 1.0, 0.2305], ["N", 0.6667, 0.1667, 0.2305], ["N", 0.8333, 0.5, 0.2305], ["N", 0.0, 0.8333, 0.2305], ["N", 1.0, 0.3333, 0.2305], ["H", 0.3333, 1.0, 0.2518], ["H", 0.1667, 0.1667, 0.2518], ["H", 0.3333, 0.5, 0.2518], ["H", 0.5, 0.8333, 0.2518], ["H", 0.6667, 0.6667, 0.2518], ["H", 0.6667, 0.1667, 0.2518], ["H", 0.8333, 0.5, 0.2518], ["H", 0.0, 0.8333, 0.2518], ["H", 1.0, 0.3333, 0.2518], ["O", 0.8149, 0.6898, 0.6236], ["Ge", 0.195, 0.1938, 0.645], ["O", 0.3739, 0.673, 0.9635], ["O", 0.7239, 0.9564, 0.7468], ["O", 0.844, 0.1671, 0.9612], ["O", 0.2382, 0.0267, 0.9107], ["Ge", 0.6306, 0.5753, 0.7019], ["O", 0.2599, 0.9648, 0.8531], ["O", 0.3992, 0.9084, 0.8936], ["O", 0.3567, 0.1628, 0.962], ["Ge", 0.1527, 0.626, 0.7306], ["Ge", 0.7888, 0.8821, 0.8334], ["O", 0.5368, 0.9945, 0.9611], ["O", 0.2313, 0.4103, 0.915], ["O", 0.2324, 0.5283, 0.7311], ["Ge", 0.0487, 0.0509, 0.7924], ["Ge", 0.9549, 0.6964, 0.7075], ["O", 0.7095, 0.1835, 0.7261], ["Ge", 0.5014, 0.8314, 0.8099], ["O", 0.3855, 0.6963, 0.7866], ["Ge", 0.0429, 0.5922, 0.9297], ["O", 0.1196, 0.2715, 0.6255], ["O", 0.2199, 0.6611, 0.9211], ["O", 0.3311, 0.6947, 0.6222], ["O", 0.0736, 0.0458, 0.6721], ["O", 0.2011, 0.6641, 0.671], ["O", 0.0235, 0.4956, 0.6237], ["O", 0.4397, 0.0132, 0.7461], ["O", 0.1199, 0.1359, 0.7614], ["O", 0.0391, 0.7981, 0.7373], ["Ge", 0.0526, 0.6265, 0.841], ["O", 0.6179, 0.5119, 0.8503], ["O", 0.7772, 0.1479, 0.6264], ["O", 0.9377, 0.2537, 0.7634], ["O", 0.5238, 0.4732, 0.7796], ["O", 0.0577, 0.997, 0.96], ["O", 0.4427, 0.4518, 0.9649], ["Ge", 0.0867, 0.8851, 0.6505], ["O", 0.8852, 0.5388, 0.8545], ["Ge", 0.1994, 0.9531, 0.8185], ["Ge", 0.3485, 0.0388, 0.8837], ["O", 0.3399, 0.1264, 0.7151], ["O", 0.6199, 0.7802, 0.8197], ["O", 0.781, 0.5939, 0.7172], ["Ge", 0.5069, 0.0814, 0.7789], ["O", 0.7018, 0.8647, 0.9637], ["Sc", 0.2331, 0.9734, 0.7469], ["O", 0.5886, 0.6668, 0.7287], ["O", 0.8042, 0.7633, 0.7693], ["O", 0.2242, 0.4307, 0.781], ["Ge", 0.6548, 0.6607, 0.6361], ["Ge", 0.3345, 0.7631, 0.869], ["O", 0.2488, 0.9461, 0.6686], ["Ge", 0.8444, 0.7127, 0.9254], ["Sc", 0.0231, 0.2994, 0.9299], ["Ge", 0.1989, 0.5679, 0.7904], ["O", 0.0068, 0.7234, 0.9192], ["O", 0.1544, 0.6875, 0.8706], ["Ge", 0.7838, 0.6143, 0.8637], ["O", 0.0142, 0.5843, 0.966], ["Ge", 0.8233, 0.1384, 0.7393], ["O", 0.2566, 0.8048, 0.7194], ["O", 0.4745, 0.6017, 0.9179], ["Ge", 0.3023, 0.8345, 0.6832], ["Sc", 0.3654, 0.8226, 0.9381], ["O", 0.0806, 0.7615, 0.8178], ["Ge", 0.7554, 0.8192, 0.7407], ["Sc", 0.6251, 0.9519, 0.6509], ["Sc", 0.4192, 0.5322, 0.7586], ["Sc", 0.9378, 0.6989, 0.7777], ["Ge", 0.1664, 0.6449, 0.6352], ["O", 0.2714, 0.3017, 0.6751], ["O", 0.3561, 0.3657, 0.8695], ["O", 0.7875, 0.6569, 0.959], ["O", 0.8843, 0.0003, 0.8065], ["O", 0.3768, 0.6313, 0.8673], ["O", 0.1695, 0.3912, 0.9639], ["O", 0.6727, 0.3506, 0.6213], ["O", 0.2338, 0.8731, 0.9601], ["O", 0.3305, 0.1875, 0.6272], ["O", 0.9673, 0.1494, 0.9038], ["Ge", 0.4871, 0.3378, 0.8555], ["O", 0.855, 0.7761, 0.8457], ["O", 0.6343, 0.1891, 0.6712], ["O", 0.6453, 0.8132, 0.6249], ["O", 0.3959, 0.8391, 0.836], ["O", 0.5121, 0.0276, 0.6249], ["O", 0.7812, 0.9931, 0.6734], ["O", 0.3256, 0.3622, 0.7332], ["O", 0.6798, 0.984, 0.9141], ["O", 0.4867, 0.2093, 0.8782], ["O", 0.9682, 0.7491, 0.6726], ["O", 0.6075, 0.2603, 0.7754], ["Sc", 0.538, 0.1142, 0.7068], ["O", 0.8618, 0.8655, 0.9112], ["Ge", 0.6154, 0.4012, 0.795], ["O", 0.5008, 0.2838, 0.822], ["Ge", 0.2152, 0.0194, 0.947], ["O", 0.1151, 0.6339, 0.7678], ["O", 0.5075, 0.516, 0.6238], ["O", 0.7925, 0.5248, 0.7962], ["O", 0.7421, 0.591, 0.8992], ["O", 0.9551, 0.4219, 0.9179], ["Ge", 0.3457, 0.5096, 0.9463], ["Ge", 0.8268, 0.9892, 0.8971], ["Ge", 0.6518, 0.2018, 0.6359], ["O", 0.8756, 0.8742, 0.7125], ["O", 0.7724, 0.9681, 0.8623], ["O", 0.1286, 0.7834, 0.6244], ["O", 0.5881, 0.0002, 0.7958], ["O", 0.3311, 0.0049, 0.792], ["O", 0.0652, 0.9861, 0.6239], ["O", 0.9655, 0.1634, 0.7146], ["Ge", 0.6974, 0.0061, 0.9499], ["O", 0.0827, 0.9117, 0.7836], ["O", 0.1558, 0.0872, 0.8223], ["Sc", 0.1213, 0.3089, 0.7459], ["O", 0.4827, 0.9198, 0.684], ["Ge", 0.3558, 0.2852, 0.7043], ["Ge", 0.9263, 0.0234, 0.6911], ["Ge", 0.3671, 0.5023, 0.89], ["O", 0.6457, 0.6726, 0.6725], ["O", 0.1124, 0.5292, 0.8223], ["O", 0.9984, 0.5624, 0.7119], ["O", 0.5363, 0.3951, 0.6982]]}, "structure_after_r2scan": {"lattice_angstrom": [[9.567, 5.524, 0.0], [-9.567, 5.524, 0.0], [0.0, 0.0, 47.853]], "sites_fractional": [["Ga", 0.9989, 0.4952, 0.5851], ["Ga", 0.1612, 0.8296, 0.5862], ["Ga", 0.0056, 0.0005, 0.5868], ["Ga", 0.1627, 0.3291, 0.5866], ["Ga", 0.3355, 0.6709, 0.5861], ["Ga", 0.3362, 0.1688, 0.5868], ["Ga", 0.5003, 0.4969, 0.5851], ["Ga", 0.6645, 0.832, 0.5858], ["Ga", 0.5026, 0.0029, 0.5861], ["Ga", 0.6662, 0.3347, 0.5858], ["Ga", 0.835, 0.6716, 0.5866], ["Ga", 0.8324, 0.1691, 0.5889], ["N", 0.167, 0.6667, 0.5724], ["N", 0.3313, 0.9971, 0.5744], ["N", 0.1681, 0.1651, 0.5722], ["N", 0.3321, 0.5006, 0.5742], ["N", 0.5012, 0.8357, 0.5726], ["N", 0.4999, 0.3319, 0.5719], ["N", 0.668, 0.6679, 0.5724], ["N", 0.8356, 0.0005, 0.5754], ["N", 0.6676, 0.1676, 0.5723], ["N", 0.8348, 0.5047, 0.5737], ["N", 0.9994, 0.8338, 0.5725], ["N", 0.9975, 0.3288, 0.5725], ["Ga", 0.1668, 0.6669, 0.532], ["Ga", 0.3331, 0.9998, 0.5328], ["Ga", 0.1671, 0.1665, 0.5321], ["Ga", 0.3327, 0.4998, 0.5327], ["Ga", 0.5001, 0.8339, 0.532], ["Ga", 0.4999, 0.3327, 0.5318], ["Ga", 0.6672, 0.6669, 0.5319], ["Ga", 0.8342, 0.001, 0.5332], ["Ga", 0.6673, 0.1669, 0.5322], ["Ga", 0.8334, 0.5009, 0.5325], ["Ga", 0.9998, 0.8335, 0.532], ["Ga", 0.9993, 0.3319, 0.5322], ["N", 0.0, 0.5, 0.5187], ["N", 0.1667, 0.8333, 0.5187], ["N", 0.0, 0.0, 0.5187], ["N", 0.1667, 0.3333, 0.5187], ["N", 0.3333, 0.6667, 0.5187], ["N", 0.3333, 0.1667, 0.5187], ["N", 0.5, 0.5, 0.5187], ["N", 0.6667, 0.8333, 0.5187], ["N", 0.5, 0.0, 0.5187], ["N", 0.6667, 0.3333, 0.5187], ["N", 0.8333, 0.6667, 0.5187], ["N", 0.8333, 0.1667, 0.5187], ["Ga", 0.0, 0.5, 0.4778], ["Ga", 0.1667, 0.8333, 0.4778], ["Ga", 0.0, 0.0, 0.4778], ["Ga", 0.1667, 0.3333, 0.4778], ["Ga", 0.3333, 0.6667, 0.4778], ["Ga", 0.3333, 0.1667, 0.4778], ["Ga", 0.5, 0.5, 0.4778], ["Ga", 0.6667, 0.8333, 0.4778], ["Ga", 0.5, 0.0, 0.4778], ["Ga", 0.6667, 0.3333, 0.4778], ["Ga", 0.8333, 0.6667, 0.4778], ["Ga", 0.8333, 0.1667, 0.4778], ["N", 0.1667, 0.6667, 0.4644], ["N", 0.3333, 1.0, 0.4644], ["N", 0.1667, 0.1667, 0.4644], ["N", 0.3333, 0.5, 0.4644], ["N", 0.5, 0.8333, 0.4644], ["N", 0.5, 0.3333, 0.4644], ["N", 0.6667, 0.6667, 0.4644], ["N", 0.8333, 1.0, 0.4644], ["N", 0.6667, 0.1667, 0.4644], ["N", 0.8333, 0.5, 0.4644], ["N", 0.0, 0.8333, 0.4644], ["N", 1.0, 0.3333, 0.4644], ["Ga", 0.1667, 0.6667, 0.4235], ["Ga", 0.3333, 1.0, 0.4235], ["Ga", 0.1667, 0.1667, 0.4235], ["Ga", 0.3333, 0.5, 0.4235], ["Ga", 0.5, 0.8333, 0.4235], ["Ga", 0.5, 0.3333, 0.4235], ["Ga", 0.6667, 0.6667, 0.4235], ["Ga", 0.8333, 1.0, 0.4235], ["Ga", 0.6667, 0.1667, 0.4235], ["Ga", 0.8333, 0.5, 0.4235], ["Ga", 0.0, 0.8333, 0.4235], ["Ga", 1.0, 0.3333, 0.4235], ["N", 0.0, 0.5, 0.4101], ["N", 0.1667, 0.8333, 0.4101], ["N", 0.0, 0.0, 0.4101], ["N", 0.1667, 0.3333, 0.4101], ["N", 0.3333, 0.6667, 0.4101], ["N", 0.3333, 0.1667, 0.4101], ["N", 0.5, 0.5, 0.4101], ["N", 0.6667, 0.8333, 0.4101], ["N", 0.5, 0.0, 0.4101], ["N", 0.6667, 0.3333, 0.4101], ["N", 0.8333, 0.6667, 0.4101], ["N", 0.8333, 0.1667, 0.4101], ["Ga", 0.0, 0.5, 0.3692], ["Ga", 0.1667, 0.8333, 0.3692], ["Ga", 0.0, 0.0, 0.3692], ["Ga", 0.1667, 0.3333, 0.3692], ["Ga", 0.3333, 0.6667, 0.3692], ["Ga", 0.3333, 0.1667, 0.3692], ["Ga", 0.5, 0.5, 0.3692], ["Ga", 0.6667, 0.8333, 0.3692], ["Ga", 0.5, 0.0, 0.3692], ["Ga", 0.6667, 0.3333, 0.3692], ["Ga", 0.8333, 0.6667, 0.3692], ["Ga", 0.8333, 0.1667, 0.3692], ["N", 0.1667, 0.6667, 0.3559], ["N", 0.3333, 1.0, 0.3559], ["N", 0.1667, 0.1667, 0.3559], ["N", 0.3333, 0.5, 0.3559], ["N", 0.5, 0.8333, 0.3559], ["N", 0.5, 0.3333, 0.3559], ["N", 0.6667, 0.6667, 0.3559], ["N", 0.8333, 1.0, 0.3559], ["N", 0.6667, 0.1667, 0.3559], ["N", 0.8333, 0.5, 0.3559], ["N", 0.0, 0.8333, 0.3559], ["N", 1.0, 0.3333, 0.3559], ["H", 0.3333, 1.0, 0.3345], ["H", 0.1667, 0.1667, 0.3345], ["H", 0.3333, 0.5, 0.3345], ["H", 0.5, 0.8333, 0.3345], ["H", 0.6667, 0.6667, 0.3345], ["H", 0.6667, 0.1667, 0.3345], ["H", 0.8333, 0.5, 0.3345], ["H", 0.0, 0.8333, 0.3345], ["H", 1.0, 0.3333, 0.3345], ["Ga", 0.0086, 0.5072, 0.9988], ["Ga", 0.1725, 0.8322, 0.9988], ["Ga", 0.0087, 0.0011, 0.9984], ["Ga", 0.1715, 0.3394, 0.0009], ["Ga", 0.3398, 0.6667, 0.0009], ["Ga", 0.3381, 0.171, 0.9995], ["Ga", 0.4997, 0.5016, 0.9996], ["Ga", 0.6724, 0.8338, 0.0013], ["Ga", 0.5017, 0.9994, 0.0004], ["Ga", 0.6708, 0.3361, 0.0063], ["Ga", 0.8335, 0.6681, 0.9964], ["Ga", 0.8411, 0.1692, 0.0007], ["N", 0.1752, 0.671, 0.0136], ["N", 0.3373, 0.0019, 0.0133], ["N", 0.171, 0.1708, 0.0131], ["N", 0.3364, 0.5026, 0.0152], ["N", 0.5049, 0.8357, 0.014], ["N", 0.5038, 0.3354, 0.0136], ["N", 0.6688, 0.6654, 0.0132], ["N", 0.8435, 0.0036, 0.0134], ["N", 0.6703, 0.1671, 0.013], ["N", 0.8378, 0.5042, 0.0125], ["N", 0.0033, 0.8301, 0.0117], ["N", 0.0009, 0.3379, 0.0134], ["Ga", 0.1684, 0.668, 0.0541], ["Ga", 0.3333, 0.9998, 0.0539], ["Ga", 0.1666, 0.167, 0.0538], ["Ga", 0.3336, 0.5006, 0.0549], ["Ga", 0.5001, 0.8329, 0.0544], ["Ga", 0.4985, 0.3336, 0.0547], ["Ga", 0.667, 0.6661, 0.0538], ["Ga", 0.8355, 0.0004, 0.0541], ["Ga", 0.6669, 0.1651, 0.0548], ["Ga", 0.836, 0.5032, 0.0542], ["Ga", 0.0003, 0.8326, 0.0531], ["Ga", 0.0004, 0.3345, 0.0541], ["N", 0.0, 0.5, 0.0676], ["N", 0.1667, 0.8333, 0.0676], ["N", 0.0, 0.0, 0.0676], ["N", 0.1667, 0.3333, 0.0676], ["N", 0.3333, 0.6667, 0.0676], ["N", 0.3333, 0.1667, 0.0676], ["N", 0.5, 0.5, 0.0676], ["N", 0.6667, 0.8333, 0.0676], ["N", 0.5, 0.0, 0.0676], ["N", 0.6667, 0.3333, 0.0676], ["N", 0.8333, 0.6667, 0.0676], ["N", 0.8333, 0.1667, 0.0676], ["Ga", 0.0, 0.5, 0.1085], ["Ga", 0.1667, 0.8333, 0.1085], ["Ga", 0.0, 0.0, 0.1085], ["Ga", 0.1667, 0.3333, 0.1085], ["Ga", 0.3333, 0.6667, 0.1085], ["Ga", 0.3333, 0.1667, 0.1085], ["Ga", 0.5, 0.5, 0.1085], ["Ga", 0.6667, 0.8333, 0.1085], ["Ga", 0.5, 0.0, 0.1085], ["Ga", 0.6667, 0.3333, 0.1085], ["Ga", 0.8333, 0.6667, 0.1085], ["Ga", 0.8333, 0.1667, 0.1085], ["N", 0.1667, 0.6667, 0.1219], ["N", 0.3333, 1.0, 0.1219], ["N", 0.1667, 0.1667, 0.1219], ["N", 0.3333, 0.5, 0.1219], ["N", 0.5, 0.8333, 0.1219], ["N", 0.5, 0.3333, 0.1219], ["N", 0.6667, 0.6667, 0.1219], ["N", 0.8333, 1.0, 0.1219], ["N", 0.6667, 0.1667, 0.1219], ["N", 0.8333, 0.5, 0.1219], ["N", 0.0, 0.8333, 0.1219], ["N", 1.0, 0.3333, 0.1219], ["Ga", 0.1667, 0.6667, 0.1628], ["Ga", 0.3333, 1.0, 0.1628], ["Ga", 0.1667, 0.1667, 0.1628], ["Ga", 0.3333, 0.5, 0.1628], ["Ga", 0.5, 0.8333, 0.1628], ["Ga", 0.5, 0.3333, 0.1628], ["Ga", 0.6667, 0.6667, 0.1628], ["Ga", 0.8333, 1.0, 0.1628], ["Ga", 0.6667, 0.1667, 0.1628], ["Ga", 0.8333, 0.5, 0.1628], ["Ga", 0.0, 0.8333, 0.1628], ["Ga", 1.0, 0.3333, 0.1628], ["N", 0.0, 0.5, 0.1762], ["N", 0.1667, 0.8333, 0.1762], ["N", 0.0, 0.0, 0.1762], ["N", 0.1667, 0.3333, 0.1762], ["N", 0.3333, 0.6667, 0.1762], ["N", 0.3333, 0.1667, 0.1762], ["N", 0.5, 0.5, 0.1762], ["N", 0.6667, 0.8333, 0.1762], ["N", 0.5, 0.0, 0.1762], ["N", 0.6667, 0.3333, 0.1762], ["N", 0.8333, 0.6667, 0.1762], ["N", 0.8333, 0.1667, 0.1762], ["Ga", 0.0, 0.5, 0.2171], ["Ga", 0.1667, 0.8333, 0.2171], ["Ga", 0.0, 0.0, 0.2171], ["Ga", 0.1667, 0.3333, 0.2171], ["Ga", 0.3333, 0.6667, 0.2171], ["Ga", 0.3333, 0.1667, 0.2171], ["Ga", 0.5, 0.5, 0.2171], ["Ga", 0.6667, 0.8333, 0.2171], ["Ga", 0.5, 0.0, 0.2171], ["Ga", 0.6667, 0.3333, 0.2171], ["Ga", 0.8333, 0.6667, 0.2171], ["Ga", 0.8333, 0.1667, 0.2171], ["N", 0.1667, 0.6667, 0.2305], ["N", 0.3333, 1.0, 0.2305], ["N", 0.1667, 0.1667, 0.2305], ["N", 0.3333, 0.5, 0.2305], ["N", 0.5, 0.8333, 0.2305], ["N", 0.5, 0.3333, 0.2305], ["N", 0.6667, 0.6667, 0.2305], ["N", 0.8333, 1.0, 0.2305], ["N", 0.6667, 0.1667, 0.2305], ["N", 0.8333, 0.5, 0.2305], ["N", 0.0, 0.8333, 0.2305], ["N", 1.0, 0.3333, 0.2305], ["H", 0.3333, 1.0, 0.2518], ["H", 0.1667, 0.1667, 0.2518], ["H", 0.3333, 0.5, 0.2518], ["H", 0.5, 0.8333, 0.2518], ["H", 0.6667, 0.6667, 0.2518], ["H", 0.6667, 0.1667, 0.2518], ["H", 0.8333, 0.5, 0.2518], ["H", 0.0, 0.8333, 0.2518], ["H", 1.0, 0.3333, 0.2518], ["O", 0.8302, 0.7242, 0.626], ["Ge", 0.1882, 0.1736, 0.6385], ["O", 0.3545, 0.6653, 0.9616], ["O", 0.6422, 0.8978, 0.7486], ["O", 0.831, 0.1598, 0.9612], ["O", 0.2052, 0.0257, 0.911], ["Ge", 0.5724, 0.5323, 0.7009], ["O", 0.1916, 0.9327, 0.8555], ["O", 0.3544, 0.8922, 0.8946], ["O", 0.3415, 0.1596, 0.9617], ["Ge", 0.0978, 0.584, 0.7323], ["Ge", 0.7382, 0.849, 0.8343], ["O", 0.525, 0.9875, 0.9612], ["O", 0.2103, 0.3947, 0.916], ["O", 0.1784, 0.4871, 0.7311], ["Ge", 0.9876, 0.0076, 0.7918], ["Ge", 0.8898, 0.6381, 0.7085], ["O", 0.6482, 0.1395, 0.7303], ["Ge", 0.4322, 0.7839, 0.8162], ["O", 0.3256, 0.6461, 0.7922], ["Ge", 0.0335, 0.5831, 0.9274], ["O", 0.1397, 0.2853, 0.6236], ["O", 0.2138, 0.658, 0.9158], ["O", 0.327, 0.7109, 0.6246], ["O", 0.9605, 0.9539, 0.6728], ["O", 0.168, 0.6456, 0.6718], ["O", 0.0286, 0.487, 0.6224], ["O", 0.3771, 0.9665, 0.7483], ["O", 0.0657, 0.0922, 0.761], ["O", 0.9673, 0.7454, 0.7381], ["Ge", 0.9946, 0.5826, 0.8412], ["O", 0.563, 0.488, 0.8569], ["O", 0.8106, 0.1719, 0.6268], ["O", 0.8745, 0.1901, 0.7654], ["O", 0.4617, 0.4144, 0.7743], ["O", 0.0418, 0.9936, 0.9607], ["O", 0.4445, 0.4591, 0.964], ["Ge", 0.004, 0.843, 0.6519], ["O", 0.823, 0.4959, 0.8527], ["Ge", 0.1366, 0.9113, 0.8202], ["Ge", 0.3012, 0.0153, 0.8831], ["O", 0.2956, 0.0841, 0.7158], ["O", 0.5602, 0.7457, 0.8268], ["O", 0.713, 0.5312, 0.7164], ["Ge", 0.4442, 0.0305, 0.7811], ["O", 0.6902, 0.857, 0.9639], ["Sc", 0.1751, 0.9287, 0.7486], ["O", 0.5169, 0.6107, 0.7279], ["O", 0.7286, 0.7069, 0.771], ["O", 0.1591, 0.3811, 0.7801], ["Ge", 0.6518, 0.6567, 0.6372], ["Ge", 0.2662, 0.7192, 0.8756], ["O", 0.1716, 0.9133, 0.6704], ["Ge", 0.8325, 0.7017, 0.9256], ["Sc", 0.0076, 0.2864, 0.9307], ["Ge", 0.1413, 0.5198, 0.7922], ["O", 0.9982, 0.7183, 0.9202], ["O", 0.0855, 0.645, 0.8721], ["Ge", 0.7387, 0.5838, 0.865], ["O", 0.0285, 0.5774, 0.9641], ["Ge", 0.7524, 0.079, 0.7418], ["O", 0.1917, 0.7653, 0.7217], ["O", 0.4526, 0.5836, 0.9152], ["Ge", 0.2321, 0.8123, 0.686], ["Sc", 0.355, 0.8229, 0.938], ["O", 0.0273, 0.7207, 0.8186], ["Ge", 0.6763, 0.7621, 0.7429], ["Sc", 0.523, 0.8704, 0.6513], ["Sc", 0.3488, 0.4736, 0.7562], ["Sc", 0.8743, 0.6565, 0.778], ["Ge", 0.1499, 0.6437, 0.6357], ["O", 0.1892, 0.2068, 0.6742], ["O", 0.302, 0.3314, 0.8689], ["O", 0.7832, 0.6493, 0.9598], ["O", 0.8188, 0.9503, 0.8045], ["O", 0.3166, 0.5949, 0.8675], ["O", 0.1625, 0.3794, 0.9643], ["O", 0.6679, 0.3284, 0.6235], ["O", 0.2241, 0.8716, 0.9596], ["O", 0.3381, 0.1834, 0.625], ["O", 0.9435, 0.1333, 0.9052], ["Ge", 0.4382, 0.3105, 0.8556], ["O", 0.8042, 0.7413, 0.8458], ["O", 0.6196, 0.1748, 0.6734], ["O", 0.6192, 0.7897, 0.6242], ["O", 0.3273, 0.7989, 0.8414], ["O", 0.5293, 0.016, 0.6249], ["O", 0.6832, 0.9375, 0.6752], ["O", 0.2516, 0.3072, 0.73], ["O", 0.6579, 0.9676, 0.9143], ["O", 0.444, 0.1807, 0.8765], ["O", 0.9173, 0.6842, 0.6733], ["O", 0.5546, 0.2084, 0.7784], ["Sc", 0.4977, 0.0907, 0.7058], ["O", 0.8393, 0.8481, 0.9106], ["Ge", 0.5571, 0.3559, 0.793], ["O", 0.4451, 0.2623, 0.8218], ["Ge", 0.1981, 0.0158, 0.9471], ["O", 0.0625, 0.5905, 0.7693], ["O", 0.5337, 0.5013, 0.6225], ["O", 0.7311, 0.4814, 0.7959], ["O", 0.7289, 0.571, 0.9014], ["O", 0.9446, 0.4119, 0.9169], ["Ge", 0.3342, 0.5002, 0.9454], ["Ge", 0.8059, 0.9737, 0.8969], ["Ge", 0.67, 0.1891, 0.6392], ["O", 0.7862, 0.8093, 0.7139], ["O", 0.7556, 0.9579, 0.8621], ["O", 0.0997, 0.7699, 0.6242], ["O", 0.5181, 0.9473, 0.7996], ["O", 0.2697, 0.9677, 0.794], ["O", 0.0594, 0.9945, 0.6252], ["O", 0.884, 0.0971, 0.7154], ["Ge", 0.6856, 0.998, 0.9499], ["O", 0.0201, 0.8668, 0.7839], ["O", 0.0877, 0.0426, 0.8226], ["Sc", 0.0513, 0.2551, 0.7448], ["O", 0.4127, 0.8999, 0.6841], ["Ge", 0.2935, 0.2306, 0.7029], ["Ge", 0.828, 0.9533, 0.6916], ["Ge", 0.3346, 0.4781, 0.8889], ["O", 0.6062, 0.644, 0.6725], ["O", 0.048, 0.4791, 0.8233], ["O", 0.9419, 0.5112, 0.714], ["O", 0.4659, 0.3561, 0.6936]]}, "definitions": "The barrier for holes is the channel's valence edge less the insulator's, and that for electrons is the insulator's conduction edge less the channel's. By our own rule, the glass's valence edge passes over one filled level for every 20 anions, which in oxides usually puts it 0.2 to 0.7 eV under the highest, and with nitrogen can put it further. Its conduction edge passes over up to as many empty levels that are spread over fewer than ten atoms.", "run_times": ["r²SCAN and HSE06 on the channel's crystal (4 atoms): 11 s on 16 vCPUs (Intel Xeon).", "melt, quench and vibrations of the glass with PET-MAD, 6 runs (116 atoms): 2,376 to 3,223 s each on 4 vCPUs (AMD EPYC).", "r²SCAN relaxation of the glass in the DFT code, 6 runs (116 atoms): 226 to 711 s each on 16 vCPUs (AMD EPYC, Intel Xeon).", "levels of the glass in the DFT code, once with HSE06 and twice with dielectric-dependent PBE0, 6 runs (116 atoms): 438 to 780 s each on 16 vCPUs (AMD EPYC).", "melt and quench of the insulator on the channel with PET-MAD, 10 runs (293 atoms): 1,274 to 1,779 s each on 16 vCPUs (AMD EPYC).", "r²SCAN relaxation of the stack in the DFT code, 10 runs (383 atoms): 318 to 1,146 s each on 16 vCPUs (AMD EPYC)."]}